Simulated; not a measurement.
{"formula": "La2PdPt3Sn2", "space_group": "P3m1", "property": "band gap", "method": {"name": "HSE06, without phonons or spin–orbit coupling", "program": "dft", "known_error": "In our tests HSE06 closed several narrow gaps, of up to 0.3 eV, and an optical one of 0.75 eV. A zero can also be false where the real crystal has a lower symmetry."}, "values": {"band_gap_eV": 0.0, "band_gap_with_spin_orbit_eV": null}, "structure": {"cell": {"a": 4.615, "c": 9.617}, "sites": [["La", "1a", 0, 0, 0], ["La", "1b", "1/3", "2/3", 0.4965], ["Pd", "1a", 0, 0, 0.6717], ["Pt", "1a", 0, 0, 0.3313], ["Pt", "1b", "1/3", "2/3", 0.1723], ["Pt", "1b", "1/3", "2/3", 0.8196], ["Sn", "1c", "2/3", "1/3", 0.2487], ["Sn", "1c", "2/3", "1/3", 0.7525]], "relaxed_in": "r²SCAN", "starting_structure": "a calculated one from the Open Quantum Materials Database"}, "ground_state": {"method": "r²SCAN", "program": "dft", "energy_above_hull_meV_per_atom": 49, "band_gap_eV": 0.0, "band_gap_with_spin_orbit_eV": 0.0, "magnetic_order": "none"}, "notes_on_the_results": {"notes": ["HSE06 with spin–orbit coupling wasn't run, since so plain a metal would have no gap with it either."]}, "run_times": {"this_property": ["HSE06 single point with band energies (8 atoms, 108 k-points, bands at 10 k-points): 48 s on 16 vCPUs (AMD EPYC)."]}}